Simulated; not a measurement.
{"formula": "CsLu7Se11", "space_group": "Cmce", "property": "relaxed structure and ground state", "method": {"name": "r²SCAN", "program": "dft", "in_general": "The crystal is relaxed with density functional theory in a plane-wave PAW code, using r²SCAN, a meta-GGA functional, with spin. DFT starts from a learned potential's guess (PET-MAD or PET-OMat) where that lies near the starting structure, and from the starting structure too where the guess goes far. A few collinear magnetic orders are tried wherever a moment survives, and the relaxation keeps the starting symmetry unless such an order lowers it. All this is at 0 K, for perfectly ordered crystals, without zero-point energy, spin–orbit coupling, a Hubbard U or long-range dispersion forces."}, "values": {"volume_Å3_per_atom": 28.51, "density_g_per_cm3": 6.83, "formation_energy_eV_per_atom": -2.084, "cohesive_energy_eV_per_atom": 5.18, "band_gap_eV": 1.88, "least_direct_gap_eV": 1.98, "magnetic_order": "none"}, "structure": {"cell": {"a": 15.941, "b": 13.889, "c": 19.573}, "sites": [["Cs", "8f", 0, 0.0862, 0.0956], ["Lu", "8c", 0.25, 0.25, 0], ["Lu", "8d", 0.3756, 0, 0], ["Lu", "8f", 0, 0.0947, 0.675], ["Lu", "16g", 0.1268, 0.1742, 0.3281], ["Lu", "16g", 0.2462, 0.0816, 0.8403], ["Se", "8e", 0.25, 0.2601, 0.25], ["Se", "8f", 0, 0.0754, 0.4105], ["Se", "8f", 0, 0.2391, 0.2473], ["Se", "16g", 0.1248, 0.1631, 0.582], ["Se", "16g", 0.1278, 0.1709, 0.9169], ["Se", "16g", 0.1289, 0.0018, 0.7464], ["Se", "16g", 0.2455, 0.0857, 0.4173]], "relaxed_in": "r²SCAN", "starting_structure": "a measured one from the Crystallography Open Database", "before_relaxation": {"space_group": "Cmce", "cell": {"a": 15.849, "b": 13.858, "c": 19.509}, "sites": [["Cs", "8f", 0, 0.0869, 0.0931], ["Lu", "8c", 0.25, 0.25, 0], ["Lu", "8d", 0.3752, 0, 0], ["Lu", "8f", 0, 0.0953, 0.6754], ["Lu", "16g", 0.1266, 0.1742, 0.3281], ["Lu", "16g", 0.2456, 0.0816, 0.8405], ["Se", "8e", 0.25, 0.2606, 0.25], ["Se", "8f", 0, 0.0756, 0.4104], ["Se", "8f", 0, 0.237, 0.2459], ["Se", "16g", 0.1244, 0.1634, 0.5818], ["Se", "16g", 0.1264, 0.1703, 0.9175], ["Se", "16g", 0.1288, 0.0015, 0.7468], ["Se", "16g", 0.2468, 0.0861, 0.417]]}}, "measured": ["Measured at an unlisted temperature: a = 15.849 Å, b = 13.858 Å and c = 19.509 Å (Lin et al., Inorganic Chemistry, 2012; COD 4328907). The relaxed volume is 1.1% larger. In the measured cell, the relaxed fractional coordinates put every atom within 0.05 Å of its measured place."], "notes_on_the_results": {"notes": ["Relaxed CsLu₇Se₁₁: space group Cmce, 76 atoms in the primitive cell, 28.51 Å³ per atom, 6.83 g/cm³", "Neighbours: Cs has 11 Se at 3.65 to 4.22 Å. Lu1, Lu2, Lu3 and Lu4 have 6 Se at 2.71 to 2.93 Å [LuSe₆ octahedron, angles 84 to 98°]. Lu5 has 6 Se at 2.71 to 2.85 Å and 1 Lu at 3.54 Å [LuSe₆ octahedron, angles 85 to 97°]. Se1 has 4 Lu (2 at 2.76 and 2 at 2.82 Å). Se2 has 5 Lu (2 at 2.85, 1 at 2.90 and 2 at 2.93 Å). Se3 has 3 Lu (1 at 2.71 and 2 at 2.72 Å) and 1 Cs at 3.65 Å. Se4 and Se6 have 4 Lu at 2.78 to 2.86 Å and 1 Cs at 3.91 to 4.02 Å. Se5 has 3 Lu (1 at 2.71 and 2 at 2.77 Å) and 2 Cs at 4.12 and 4.22 Å. Se7 has 4 Lu at 2.77 to 2.85 Å and 1 Cs at 4.06 Å.", "Formation energy: −2.084 eV per atom, from bcc Cs (space group Im-3m), hcp Lu (space group P6_3/mmc, ferromagnetic in r²SCAN, unlike the real metal; the moments lower it by about 25 meV per atom) and trigonal Se (space group P3_121).", "Magnetism: no moments survive from a start with parallel spins.", "Band gap (r²SCAN): 1.88 eV, indirect, from Γ to the zone-boundary point k = (1, 0, 0). The least direct gap is 1.98 eV, at the zone-boundary point k = (1, 0, 0). Here k is in the reciprocal axes of the conventional cell."]}, "run_times": {"this_calculation": ["The learned potential PET-MAD, first guess at the structure, which DFT may not use (76 atoms): 16 s on 4 vCPUs (AMD EPYC).", "r²SCAN single point, 2 runs (76 atoms): 2.0 min (8 k-points, spin-polarised) and 2.0 min (18 k-points) on 16 vCPUs (Intel Xeon).", "r²SCAN relaxation (76 atoms, 8 k-points, 5 steps): 1.8 min on 16 vCPUs (AMD EPYC).", "r²SCAN single point with band energies, 2 runs (76 atoms, 8 k-points): 1.8 min (bands at 13 k-points) and 3.4 min (bands at 8 k-points) on 16 vCPUs (Intel Xeon).", "Together these used 2.9 vCPU-hours."]}}